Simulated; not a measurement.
{"formula": "ZrTiSbAs", "space_group": "P6_3mc", "property": "plasma frequency and Fermi velocity", "method": {"name": "r²SCAN", "program": "The DFT code and BoltzTraP2 26.3.1", "known_error": "In our tests on 28 metals, its plasma frequencies missed the measured ones by 13% in the median and were mostly too high, most of all in the magnets Fe and FeSn, at 1.7 and 2.6 times the measured."}, "notes": ["BoltzTraP2 interpolated the bands from 1664 irreducible k-points. The sums over the Fermi surface are at 300 K, without spin–orbit coupling. The plasma frequency is Drude's, unscreened. All electrons are taken to have one mean free path λ, which isn't calculated. Correlations that make electrons heavier are left out."], "structure": {"cell": {"a": 3.844, "c": 12.972}, "sites": [["Zr", "2b", "1/3", "2/3", 0], ["Ti", "2b", "1/3", "2/3", 0.286], ["Sb", "2b", "1/3", "2/3", 0.6501], ["As", "2a", 0, 0, 0.3837]], "relaxed_in": "r²SCAN", "starting_structure": "a calculated one from the Open Quantum Materials Database"}, "values": {"plasma_frequency_eV": 2.23, "rms_fermi_velocity_1e5_m_per_s": 3.38, "resistivity_times_mean_free_path_1e-16_ohm_m2": 36.3, "lowest_plasma_frequency_eV": 1.98, "highest_plasma_frequency_eV": 2.34, "resistivity_times_mean_free_path_along_best_axis_1e-16_ohm_m2": 32.8, "resistivity_times_mean_free_path_along_worst_axis_1e-16_ohm_m2": 46.2}, "ground_state": {"method": "r²SCAN", "program": "dft", "energy_above_hull_meV_per_atom": 5, "magnetic_order": "none"}, "notes_on_the_results": {"notes": ["The plasma frequency is 2.34 eV in the ab plane and 1.98 along c, with a root mean square of 2.23. On their own k-mesh, these sums have 0.34 states per eV and atom at the Fermi level.", "The resistivity times λ is 32.8 × 10⁻¹⁶ Ω m² in the ab plane and 46.2 along c, with a harmonic mean of 36.3."]}, "run_times": {"this_property": ["r²SCAN single point with band energies, 2 runs (8 atoms, 300 k-points): 19 s (bands at 57 k-points) and 24 s (bands at 99 k-points) on 4 vCPUs (AMD EPYC).", "r²SCAN single point with band energies, 7 runs (8 atoms, 300 k-points): from 16 s (bands at 320 k-points) to 56 s (bands at 1,664 k-points) on 16 vCPUs (AMD EPYC), summing to 3.0 min.", "BoltzTraP2, band interpolation and Boltzmann transport, 5 runs (8 atoms, 8 bands): from 4 s (57 irreducible k-points) to 24 s (1,664 irreducible k-points) on 4 vCPUs (AMD EPYC), summing to 43 s.", "Together these used 53 vCPU-minutes."]}}